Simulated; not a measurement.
{"formula": "Sc5SnSe4", "space_group": "I4/m", "property": "plasma frequency and Fermi velocity", "method": {"name": "r²SCAN", "program": "The DFT code and BoltzTraP2 26.3.1", "known_error": "In our tests on 28 metals, its plasma frequencies missed the measured ones by 13% in the median and were mostly too high, most of all in the magnets Fe and FeSn, at 1.7 and 2.6 times the measured."}, "notes": ["BoltzTraP2 interpolated the bands from 395 irreducible k-points. The sums over the Fermi surface are at 300 K, without spin–orbit coupling. The plasma frequency is Drude's, unscreened. All electrons are taken to have one mean free path λ, which isn't calculated. Correlations that make electrons heavier are left out."], "structure": {"cell": {"a": 8.779, "c": 5.565}, "sites": [["Sc", "2a", 0, 0, 0], ["Sc", "8h", 0.1946, 0.3995, 0], ["Sn", "2b", 0, 0, 0.5], ["Se", "8h", 0.1018, 0.6992, 0]], "relaxed_in": "r²SCAN", "starting_structure": "a calculated one from the Alexandria database"}, "values": {"plasma_frequency_eV": 4.06, "rms_fermi_velocity_1e5_m_per_s": 5.22, "resistivity_times_mean_free_path_1e-16_ohm_m2": 16.6, "lowest_plasma_frequency_eV": 3.85, "highest_plasma_frequency_eV": 4.46, "resistivity_times_mean_free_path_along_best_axis_1e-16_ohm_m2": 13.8, "resistivity_times_mean_free_path_along_worst_axis_1e-16_ohm_m2": 18.5}, "ground_state": {"method": "r²SCAN", "program": "dft", "energy_above_hull_meV_per_atom": 48, "magnetic_order": "none"}, "notes_on_the_results": {"notes": ["The plasma frequency is 3.85 eV in the ab plane and 4.46 along c, with a root mean square of 4.06. On their own k-mesh, these sums have 0.50 states per eV and atom at the Fermi level.", "The resistivity times λ is 18.5 × 10⁻¹⁶ Ω m² in the ab plane and 13.8 along c, with a harmonic mean of 16.6."]}, "run_times": {"this_property": ["r²SCAN single point with band energies, 5 runs (10 atoms, 256 k-points): from 9 s (bands at 56 k-points) to 17 s (bands at 395 k-points) on 16 vCPUs (AMD EPYC), summing to 71 s.", "BoltzTraP2, band interpolation and Boltzmann transport, 3 runs (10 atoms, 6 bands): from 3 s (168 irreducible k-points) to 8 s (395 irreducible k-points) on 4 vCPUs (AMD EPYC), summing to 16 s.", "Together these used 20 vCPU-minutes."]}}